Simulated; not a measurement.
{"formula": "Hf2Co3Si", "space_group": "P6_3/mmc", "property": "relaxed structure and formation energy", "method": {"name": "r²SCAN", "program": "dft", "known_error": "On alloys and other crystals with few anions or none in our tests, it missed measured formation enthalpies by 0.05 eV per atom and volumes by 1.5% on average. Its competing phases and elements may have used any of our builds. Put on one zero, their energies agreed within 0.13 meV per atom in nine of ten, but about one magnetic run in fifty ended in another state."}, "notes": ["A learned potential took the relaxation's first steps, and DFT finished it. No distortion of lower symmetry was looked for, except any that an order of spins or orbitals brings, so the crystal may be unstable against one.", "The values with spin–orbit coupling rest on a further run, with no atom moved. All the others leave it out.", "The hull is built from a list of measured and predicted phases of these elements, in the same method. Most of those were relaxed by a learned potential and then loosely by DFT, which in a few left the potential's cell as it was.", "In our tests the cohesive energies of 22 transition metals missed by 0.4 eV per atom on average, and a compound carries its elements' errors in proportion.", "The states at the Fermi level are averaged over about 0.1 eV.", "The formation energy is relative to hcp Hf, ferromagnetic fcc Co (lower in r²SCAN than its usual form) and diamond Si.", "Our list of phases has no other structure of this formula, so none was compared.", "r²SCAN puts the magnetic metals Cr, Fe and Co too low in energy beside many of their compounds, so one that has been made can seem unstable, most of all where that element is among its competing phases. In our tests, the formation energies of CoSb, Co₂P, Zr₂Co, HfCo₂, FeGe, FeSi and Cr₃Si lay about 0.1 to 0.2 eV per atom above measured ones, but those of Pt's alloys with Cr or Fe (CrPt₃, FePt, FePt₃ and Fe₃Pt) lay about as far below."], "values": {"formation_energy_eV_per_atom": -0.523, "energy_above_hull_meV_per_atom": 41, "cohesive_energy_eV_per_atom": 5.78, "band_gap_eV": 0.0, "states_at_fermi_level_per_eV_per_atom": 0.73, "unenhanced_sommerfeld_coefficient_mJ_per_K2_per_mol_of_atoms": 1.73, "density_g_per_cm3": 11.65, "volume_Å3_per_atom": 13.35, "magnetic_order": "none", "formation_energy_with_spin_orbit_eV_per_atom": -0.529, "band_gap_with_spin_orbit_eV": 0.0, "states_at_fermi_level_with_spin_orbit_per_eV_per_atom": 0.72, "dimensions_of_bonding": 3, "is_polar": false, "nearest_neighbours_Å": {"Co–Si": 2.37, "Hf–Co": 2.73}, "neighbours": {"Hf": "9 Co (3 at 2.73 and 6 at 2.86 Å), 4 Hf (1 at 2.85 and 3 at 3.00 Å) and 3 Si at 2.90 Å", "Co": "2 Si at 2.37 Å, 4 Co (2 at 2.45 and 2 at 2.51 Å) and 6 Hf (2 at 2.73 and 4 at 2.86 Å) [icosahedron]", "Si": "6 Co at 2.37 Å and 6 Hf at 2.90 Å [icosahedron]"}, "shortest_distances_of_other_pairs_Å": {"Si–Si": 3.76}, "lowest_mixture_of_other_formulas": [{"formula": "Hf6Co16Si7", "space_group": "Fm-3m", "share_of_atoms": 0.483, "formation_energy_eV_per_atom": -0.605, "structure_is_from": "the Materials Project"}, {"formula": "HfCo", "space_group": "Pm-3m", "share_of_atoms": 0.367, "formation_energy_eV_per_atom": -0.412, "structure_is_from": "the Materials Project"}, {"formula": "HfCoSi", "space_group": "Pnma", "share_of_atoms": 0.15, "formation_energy_eV_per_atom": -0.804, "structure_is_from": "the Materials Project"}], "energy_above_that_mixture_meV_per_atom": 41}, "structure": {"cell": {"a": 4.963, "c": 7.511}, "sites": [["Hf", "4f", "1/3", "2/3", 0.06], ["Co", "6h", 0.8315, 0.663, 0.25], ["Si", "2a", 0, 0, 0]], "relaxed_in": "r²SCAN", "before_relaxation": {"source": "a calculated one from the Open Quantum Materials Database", "space_group": "P6_3/mmc", "cell": {"a": 4.982, "c": 7.558}, "sites": [["Hf", "4f", "1/3", "2/3", 0.059], ["Co", "6h", 0.8313, 0.6626, 0.25], ["Si", "2a", 0, 0, 0]]}}, "notes_on_the_results": {"notes": ["The relaxed crystal is itself among the listed phases, one built by analogy with a form of Hf₂Fe₃Si.", "No lower state came from starting with parallel or opposed spins."]}, "run_times": {"relaxation_and_ground_state": ["The learned potential PET-OMat, first guess at the structure, which DFT may not use (12 atoms): 10 s on 4 vCPUs (AMD EPYC).", "r²SCAN single point, 10 runs (12 atoms): from 5 s (245 k-points, light settings) to 39 s (245 k-points, spin-polarised, light settings) on 4 vCPUs, summing to 2.8 min.", "r²SCAN single point, 2 runs (24 atoms, 120 k-points, spin-polarised, light settings): 24 to 25 s each on 16 vCPUs (AMD EPYC).", "r²SCAN relaxation (12 atoms, 320 k-points, 5 steps): 8 s on 16 vCPUs (AMD EPYC).", "r²SCAN single point with band energies (12 atoms, 384 k-points, bands at 129 k-points): 15 s on 16 vCPUs (Intel Xeon).", "r²SCAN single point with density of states (12 atoms, 144 k-points, 1,152-point k-mesh for the density of states): 14 s on 4 vCPUs (AMD EPYC).", "r²SCAN+SOC single point with density of states (12 atoms, 144 k-points, 1,152-point k-mesh for the density of states): 28 s on 16 vCPUs (Intel Xeon).", "Together these used 39 vCPU-minutes."]}}